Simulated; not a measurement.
{"formula": "Ni2Pd6Au3", "space_group": "P-1", "property": "plasma frequency and Fermi velocity", "method": {"name": "r²SCAN", "program": "The DFT code and BoltzTraP2 26.3.1", "known_error": "In our tests on 28 metals, its plasma frequencies missed the measured ones by 13% in the median and were mostly too high, most of all in the magnets Fe and FeSn, at 1.7 and 2.6 times the measured."}, "notes": ["BoltzTraP2 interpolated the bands from 5104 irreducible k-points. The sums over the Fermi surface are at 300 K, without spin–orbit coupling. The plasma frequency is Drude's, unscreened. All electrons are taken to have one mean free path λ, which isn't calculated. Correlations that make electrons heavier are left out.", "These are the figures of the magnetic order that is given, and can change much with that order.", "The remaining notes are on the crystal's structure and ground state.", "r²SCAN can give a metal moments that are too large, or that the real one lacks, and can choose the wrong order."], "values": {"plasma_frequency_eV": 4.33, "rms_fermi_velocity_1e5_m_per_s": 4.31, "resistivity_times_mean_free_path_1e-16_ohm_m2": 14.4, "lowest_plasma_frequency_eV": 3.9, "highest_plasma_frequency_eV": 4.75, "resistivity_times_mean_free_path_along_best_axis_1e-16_ohm_m2": 12.0, "resistivity_times_mean_free_path_along_worst_axis_1e-16_ohm_m2": 17.1, "spin_polarisation_of_current_percent": 52}, "structure": {"cell": {"a": 4.785, "b": 6.197, "c": 6.243, "alpha": 107.29, "beta": 105.38, "gamma": 97.96}, "sites": [["Ni", "2i", 0.4523, 0.0972, 0.8037], ["Pd", "2i", 0.0885, 0.8216, 0.3614], ["Pd", "2i", 0.2749, 0.4595, 0.0906], ["Pd", "2i", 0.3672, 0.2671, 0.4604], ["Au", "1a", 0, 0, 0], ["Au", "2i", 0.1955, 0.6489, 0.7345]], "relaxed_in": "r²SCAN", "starting_structure": "a calculated one from the Alexandria database"}, "ground_state": {"method": "r²SCAN", "program": "dft", "energy_above_hull_meV_per_atom": 53, "magnetic_order": "ferromagnetic"}, "notes_on_the_results": {"notes": ["The plasma frequency is 4.75 eV at 21° from c, 4.29 at 16° from the normal to the bc plane and 3.90 at 20° from the normal to the ac plane, with a root mean square of 4.33.", "The resistivity times λ is 12.0 × 10⁻¹⁶ Ω m² at 20° from [101], 15.0 at 23° from the normal to the bc plane and 17.1 at 24° from [011], with a harmonic mean of 14.4.", "The mean plasma frequency is 3.77 eV for the majority spin and 2.12 eV for the minority spin, which add in squares. In these sums the two spins have 0.14 and 0.44 states per eV and atom, with root-mean-square velocities of 7.56 and 2.44 × 10⁵ m/s. With one relaxation time, the current's spin polarisation is 52%, in favour of the majority spin."]}, "run_times": {"this_property": ["r²SCAN single point with band energies, 24 runs (11 atoms, 576 k-points, spin-polarised): from 63 s (bands at 320 k-points) to 4.7 min (bands at 338 k-points) on 16 vCPUs, summing to 58 min.", "BoltzTraP2, band interpolation and Boltzmann transport, 3 runs (11 atoms): from 15 s (17 bands, 246 irreducible k-points) to 30 s (18 bands, 1,822 irreducible k-points) on 4 vCPUs (Intel Xeon), summing to 67 s.", "BoltzTraP2, band interpolation and Boltzmann transport (11 atoms, 18 bands, 5,104 irreducible k-points): 80 s on 32 vCPUs (Intel Xeon).", "Together these used 16 vCPU-hours."]}}